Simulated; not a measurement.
{"formula": "Ga2TeS4", "space_group": "I4/m", "property": "point defect", "of": {"defect": "O on S's site"}, "method": {"name": "r²SCAN+rVV10 supercell at one k-point, searched from several starting structures in PBEsol, corrected for its size, and set against HSE06's band edges", "program": "VASP 6.6.1, with our DFT code for the band edges and the permittivity, and pydefect 0.10.1 for the correction", "known_error": "This sort of defect wasn't checked systematically, but donors' levels deeper than 0.1 eV were 0.4 eV from measured ones on average, and anion vacancies' 0.6 eV, and localised holes were up to 0.8 eV too deep; formation energies were 0.5 eV off for Schottky and Frenkel pairs, nearly all in halides, and a like calculation of neutral oxygen vacancies was 0.8 eV off."}, "notes": ["Charges from +2 to −2 were calculated, in a supercell of 56 atoms whose images lie 11.9 Å apart. There, at one mean-value k-point, away from Γ, VASP relaxed 19 defect structures with PBEsol, and then, with r²SCAN+rVV10, the best at each charge that the defect held. A relaxation stops, often at its first step in the second functional, once it is predicted to gain under 4 meV more in the first or 8 meV in the second, and that gain is counted. One that runs out of steps may have up to 50 meV left. The size correction (after Kumagai and Oba) uses a static permittivity of 8 to 21 by axis.", "O₂ is taken as no richer than at 1000 K and 1 bar, and all else is at 0 K.", "The remaining notes are on the crystal's structure and ground state.", "The gap in r²SCAN+rVV10 is typically 20 to 30% too narrow, by our tests."], "caution": "Some of these results are doubtful; see the notes after them.", "structure": {"cell": {"a": 7.246, "c": 6.138}, "sites": [["Ga", "4d", 0, 0.5, 0.25], ["Te", "2a", 0, 0, 0], ["S", "8h", 0.1662, 0.333, 0]], "relaxed_in": "r²SCAN+rVV10", "starting_structure": "a calculated one from the Alexandria database"}, "values": {"host_band_gap_eV": 2.59, "stable_charges": [1, 0], "further_charges_may_be_stable": true, "transition_levels": [{"charges": "+1/0", "above_valence_band_eV": 0.04, "below_conduction_band_eV": 2.54}], "formation_energy_with_fermi_level_at_valence_band_top_eV": {"+1": 0.95, "0": 0.99}, "formation_energy_with_fermi_level_in_mid_gap_eV": 0.99, "growth_for_these_energies": {"favours_the_defect": "most", "chemical_potentials_from_elements_at_0_K_eV": {"O": -2.22, "S": 0.0}, "in_equilibrium_with": ["the phases into which the crystal would decompose, in its place", "solid Ga₂S₃ from the Materials Project", "solid Ga₂O₃ from the Materials Project"]}, "unpaired_electrons": {"+1": 1, "0": 0}}, "ground_state": {"method": "r²SCAN+rVV10", "program": "our DFT code", "energy_above_hull_meV_per_atom": 8, "magnetic_order": "none"}, "notes_on_the_results": {"notes": ["Aligned by the mean electrostatic potential, HSE06's valence-band top lies 0.35 eV below r²SCAN+rVV10's, and its conduction-band bottom 0.20 eV above r²SCAN+rVV10's, whose gap is 2.03 eV with the supercell's settings. These values leave out spin–orbit coupling, which hardly changes the ground state's gap. Unless it is said below, a deep level stays put while those edges move, so its depth changes by that edge's shift.", "At the level (+1/0) the hole is localised on a single Te (one with 4 S neighbours). Its energy is taken from the orbital that it empties, in the distorted cell with that orbital filled, since r²SCAN would spread it out, and moves with the valence-band top from r²SCAN to HSE06. In our tests holes that spread this far over their neighbours came out 0.2 to 0.3 eV too deep in a cell of the usual size.", "At a charge of 0, it has 2 Ga at 1.91 Å and 1 Te at 2.32 Å, where S had 2 Ga at 2.30 Å and 1 Te at 2.70 Å, and lies 0.7 Å off the site. At a charge of −2, it has 2 Ga at 1.87 Å and 1 Te at 2.27 Å, where S had 2 Ga at 2.30 Å and 1 Te at 2.70 Å, and lies 0.7 Å off the site, and one Te atom has moved 1.2 Å towards the defect's site. At a charge of +1 the defect has the localised hole. 51% of its orbital is on one Te, with 28% in all on four S nearby. The Te's 4 bonds to S, of 2.67 to 2.72 Å, shorten by 0.02 Å. The Te moves 0.36 Å relative to those neighbours.", "These energies put the crystal 8 meV per atom above its competing phases of other formulas, which is within the functional's error, so it is taken as level with them, which narrows the chemical potentials' range or fixes them.", "The following capture's numbers are only for information, and aren't settled, since the energy of one of its two charges isn't. At a charge of −2 the defect can capture a hole from the valence-band top, which frees 1.70 eV. The atoms then move, by 7.9 amu^½ Å in mass-weighted distance, and give 0.88 eV to phonons, so the emission peaks at 0.82 eV. Of that relaxation, 0.10 eV is the correction for the cell's size, mostly for the ions' polarisation beyond it. The motion and its forces are only those within the cell. By the forces that set off that motion, the phonons' mean energy is 19 meV, and so the Huang–Rhys factor is 47. That makes the band 0.30 eV wide at half its height in the cold, and 0.51 eV at 300 K. The two states' parabolas cross 0.19 eV up, which is the classical barrier to capture without light. Any error in HSE06's gap passes into these energies. This capture is at the level (−1/−2), 1.70 eV above the valence-band top and 0.89 eV below the conduction-band bottom. That isn't among the levels above, since the state at a charge of −1 misses being stable by 0.25 eV where it comes nearest. In that state, with one unpaired electron and 61% of the atoms' spin on one Te, it has 2 Ga at 1.88 Å and 1 Te at 2.27 Å, where S had 2 Ga at 2.30 Å and 1 Te at 2.70 Å, and lies 0.7 Å off the site, and one Te atom has moved 0.7 Å towards the defect's site.", "At a charge of −2, but for the move of the conduction-band bottom to HSE06's, electrons are bound hardly more deeply than in the perfect crystal, if at all, and may lie on the host. So that charge isn't counted. Whether a charge more negative than 0 is stable isn't known, since that turns on an energy that this method can't give.", "These numbers aren't settled, and are only for information. With the Fermi level at the valence-band top, the formation energy came out at 3.19 eV at a charge of −1 and 4.89 eV at −2. Counted from the valence-band top, the runs put the level (0/−2) at 1.95 eV.", "With the Fermi level at the valence-band top, the formation energy is 3.36 eV at a charge of +2. By these runs that charge is never stable, and in a larger cell the defect may not keep it.", "At a charge of +1 the hole is no deeper than so loose a carrier can come out too deep, so it may not be localised at all. The level (+1/0) lies so near the valence-band top that the charge +1 may not be stable. An electron that might trap itself beside it wasn't sought. Only the nearest neighbours are listed, so longer bonds may be left out. HSE06 often makes so wide a gap too narrow, by a few tenths of an eV or, in the widest, by over 2 eV, so levels may lie further from one edge or both than is given, and one just inside the true gap may be missed. The edges' error also passes into the formation energies of charged states, and of those with a shallow or localised carrier."]}, "run_times": {"this_property": ["Our DFT code, r²SCAN single point, 2 runs (7 atoms): 8 s (4×4×4 k-mesh) and 10 s (256 k-points) on 4 vCPUs (AMD EPYC).", "Our DFT code, r²SCAN single point with band energies, 4 runs (7 atoms, 4×4×4 k-mesh): from 7 s (bands at 36 k-points) to 12 s (bands at 79 k-points) on 4 vCPUs (AMD EPYC), summing to 35 s.", "Our DFT code, HSE06 single point with band energies (7 atoms, 4×4×4 k-mesh, bands at 4 k-points): 46 s on 16 vCPUs (AMD EPYC).", "Our DFT code, r²SCAN single point with band energies (7 atoms, 108 k-points, bands at 4 k-points): 7 s on 4 vCPUs (AMD EPYC).", "Our DFT code, r²SCAN DFPT Γ-point phonons, permittivity and Born charges with their ground state (7 atoms, 96 k-points, further k-points of its own for the field's response): 15 s on 16 vCPUs (AMD EPYC).", "pydefect, finite-size charge corrections, 47 runs: 2 to 5 s each on 4 vCPUs, summing to 2.1 min.", "Its runs, timed or not, include those on the perfect crystal, and any on an element, but not those behind its hull of competing phases."]}}